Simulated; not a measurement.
{"formula": "Cr2IrAl2B2", "space_group": "Cmmm", "property": "magnetic ground state among collinear orders", "method": {"name": "r²SCAN", "program": "dft", "known_error": "On metals of V to Ni other than oxides and halides in our tests, it told rightly whether a magnet has a net moment or is an antiferromagnet in 82 of 96, made strong magnets' net moments 14% too large on average, and gave moments to 13 of 22 that have no magnetic order. Its competing phases and elements may have used any of our builds. Put on one zero, their energies agreed within 0.13 meV per atom in nine of ten, but about one magnetic run in fifty ended in another state."}, "notes": ["The moments are spins alone, and a site's is that within a sphere whose radius is about 0.4 of its atom's shortest bond.", "The values with spin–orbit coupling rest on a further run, with no atom moved and the spins started along c. All the others leave it out.", "Moments that are too large can reverse the polarisation's sign, as they do in iron.", "r²SCAN puts the magnetic metals Cr, Fe and Co too low in energy beside many of their compounds, so one that has been made can seem unstable, most of all where that element is among its competing phases.", "In our tests r²SCAN made most magnetic metals' net moments too large, a few by over half. A weak moment can be several times too large, and even a large one may not be real."], "caution": "Some of these results are doubtful; see the notes after them.", "structure": {"cell": {"a": 2.935, "b": 16.908, "c": 2.955}, "sites": [["Cr", "4i", 0, 0.1841, 0], ["Ir", "2a", 0, 0, 0], ["Al", "4j", 0, 0.4113, 0.5], ["B", "4j", 0, 0.2789, 0.5]], "relaxed_in": "r²SCAN", "starting_structure": "a calculated one, made by putting other elements into a structure from the Materials Project or the Crystallography Open Database and relaxing it with the learned potential PET-OMat"}, "values": {"magnetic_order": "ferromagnetic", "kind_of_order_is_decided_in_this_method": false, "net_moment_μB_per_formula_unit": 0.81, "magnetisation_T": 0.13, "site_moments_μB": {"Cr": 0.42}, "spin_polarisation_at_fermi_level_percent": -41, "with_spin_orbit": {"sizes_of_spin_moments_μB": {"Cr": 0.4}, "net_spin_moment_μB_per_formula_unit": 0.77}, "without_it_on_the_same_k_points": {"sizes_of_spin_moments_μB": {"Cr": 0.41}, "net_spin_moment_μB_per_formula_unit": 0.77}, "list_of_orders": [{"order": "parallel spins", "energy_meV_per_magnetic_atom": 0}, {"order": "spins opposed in half of the Cr–Cr pairs at 2.67 Å and all at 6.23 Å", "energy_meV_per_magnetic_atom": 1.7}, {"order": "spins opposed in none of the Cr–Cr pairs at 2.67 Å and all at 6.23 Å", "energy_meV_per_magnetic_atom": 2.7}, {"order": "spins opposed in half of the Cr–Cr pairs at 2.67 Å and none at 6.23 Å", "energy_meV_per_magnetic_atom": 3.7}]}, "ground_state": {"method": "r²SCAN", "program": "dft", "energy_above_hull_meV_per_atom": 24}, "notes_on_the_results": {"notes": ["By their coarse meshes of k-points, the list's energies can be several meV off.", "The polarisation is averaged over about 0.1 eV, and is negative since it favours the minority spin.", "The magnetic order is undecided, since the lowest states are too close to rank with confidence. One of them has opposed spins and no net moment, and the values are for another. DFT often gives a metal weak moments that the real one lacks, so this one's may not be real.", "This is the lowest state found from 18 collinear starts. The list's distances and energies, per Cr, are from rougher runs with fewer k-points, on the structure relaxed from parallel spins. With the two compared states relaxed and with the full k-points, the best other state lies 1.2 meV per Cr higher. The list leaves out the state without moments, which lies at +7.7."]}}